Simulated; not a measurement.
{"formula": "Hf4C2SbAs", "space_group": "P-6m2", "property": "Mössbauer parameters", "of": {"nucleus": "121Sb"}, "method": {"name": "r²SCAN", "program": "dft", "known_error": "In our tests its isomer shifts missed 16 measured ones by 0.5 mm/s on average, and its quadrupole couplings missed 83 measured ones of various elements, three of them Sb's, by 10% in the median."}, "notes": ["The parameters are for atoms at rest. Velocities are for the γ ray of 37.13 keV. The coupling is eQVzz, for the ground level's tabulated quadrupole moment Q of −543 mb (Stone, IAEA, INDC(NDS)-0833, 2021).", "The isomer shift is against InSb, from the density at the nucleus by a straight line that is fitted to the measured shifts of 16 sites. In our tests that line put InSb itself at +0.47 mm/s, and not at zero. How well it ranks similar crystals hasn't been tested.", "Spin–orbit coupling is left out, which can move the gradients at and beside Hf and Sb. In our tests it moved some heavy elements' by next to nothing, and Bi's in Bi₂Se₃ by over half."], "structure": {"cell": {"a": 3.423, "c": 13.058}, "sites": [["Hf", "2g", 0, 0, 0.3574], ["Hf", "2h", "1/3", "2/3", 0.1714], ["C", "2i", "2/3", "1/3", 0.2631], ["Sb", "1a", 0, 0, 0], ["As", "1d", "1/3", "2/3", 0.5]], "relaxed_in": "r²SCAN", "starting_structure": "a calculated one from the Open Quantum Materials Database"}, "values": {"sites": {"Sb": {"isomer_shift_mm_per_s": 0.52, "quadrupole_coupling_mm_per_s": 8.35, "Vzz_1e21_V_per_m2": -19.0, "asymmetry": 0, "Vzz_axis": "along c"}}}, "ground_state": {"method": "r²SCAN", "program": "dft", "energy_above_hull_meV_per_atom": 38, "magnetic_order": "none"}, "notes_on_the_results": {"notes": ["By Löwdin's projections, Sb's valence shell holds 1.55 s and 3.55 p electrons, of which the p orbital along the axis of Vzz holds 1.32 electrons, and the two across it 1.12 each on average. These counts move charge from anions to cations, so they compare only between sites with like neighbours, and to about 0.03 electron. In our tests such counts followed large changes of a gradient, but not always those of about 10%. In a few test crystals an s electron was worth about −19 mm/s of shift, and a p electron +1."]}, "run_times": {"this_property": ["r²SCAN single point with electric field gradients (8 atoms, 4,032 k-points): 27 s on 16 vCPUs (AMD EPYC).", "r²SCAN single point with electric field gradients (8 atoms, 1,805 k-points): 54 s on 4 vCPUs (AMD EPYC).", "r²SCAN single point (8 atoms, 900 k-points): 55 s on 4 vCPUs (AMD EPYC).", "Together these used 14 vCPU-minutes."]}}